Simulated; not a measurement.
{"formula": "Ba(O2)3", "space_group": "C2/c", "property": "phonon spectrum", "method": {"name": "harmonic phonons by finite displacements in r²SCAN", "program": "The DFT code for the forces and phonopy 4.13 for the interpolation, with our own scripts for the force constants and sums", "known_error": "In our tests of r²SCAN on magnetic insulators, mostly with a U, the highest optical frequency at Γ, without any longitudinal shift, was typically 1% from the measured one and at worst 35% (17 crystals), and the entropy, which lacks the spins' part, up to 22% too low (4)."}, "notes": ["The force constants are from frozen waves at 14 distinct wavevectors, on a superlattice that is at least 16 Å across.", "The sums over the modes are given whether or not the crystal survives to each temperature, and leave out anharmonicity, thermal expansion and the spins' part.", "An instability between the calculated wavevectors could be missed, as could a weak one to a uniform strain.", "The Debye temperature is that of a Debye spectrum with the same mean frequency, and can lie far from the usual one, which rests on the sound waves.", "Wavevectors q are in the reciprocal axes of the conventional cell.", "The remaining notes are on the crystal's structure and ground state.", "Where the moments lie on non-metals, the gap in r²SCAN can be far narrower than a hybrid functional's.", "r²SCAN can choose the wrong magnetic order, or give one to a crystal that really has none."], "caution": "Some of these results are doubtful; see the notes after them.", "structure": {"cell": {"a": 9.588, "b": 5.938, "c": 8.003, "beta": 91.53}, "sites": [["Ba", "4e", 0, 0.2201, 0.25], ["O", "8f", 0.0428, 0.4343, 0.9582], ["O", "8f", 0.1602, 0.0599, 0.5329], ["O", "8f", 0.2082, 0.153, 0.6643]], "relaxed_in": "r²SCAN", "starting_structure": "a calculated one from the Materials Project"}, "values": {"has_imaginary_modes": false, "highest_frequency_cm-1": 1389, "optical_frequencies_at_gamma_cm-1": [45, 50, 52, 69, 71, 96, 97, 102, 104, 105, 108, 116, 121, 132, 136, 145, 146, 159, 162, 173, 174, 191, 192, 194, 201, 206, 212, 259, 278, 280, 294, 332, 338, 1180, 1181, 1182, 1199, 1360, 1389], "frequencies_at_zone_boundary_cm-1": {"q = (1/2, 1/2, 1/2)": [26, 32, 41, 45, 61, 71, 77, 79, 84, 89, 100, 107, 114, 115, 122, 124, 133, 139, 140, 144, 148, 162, 163, 165, 189, 197, 198, 200, 210, 211, 275, 279, 279, 288, 335, 335, 1184, 1184, 1195, 1220, 1361, 1371], "q = (1, 0, 0)": [27, 32, 40, 64, 72, 76, 80, 82, 86, 96, 105, 111, 115, 117, 118, 120, 130, 137, 142, 143, 150, 152, 160, 168, 192, 195, 195, 203, 210, 211, 261, 276, 276, 301, 332, 338, 1182, 1184, 1203, 1230, 1355, 1367], "q = (1/2, 1/2, 0)": [30, 41, 45, 53, 59, 66, 79, 86, 94, 98, 100, 105, 110, 114, 115, 123, 126, 137, 142, 144, 146, 160, 162, 166, 189, 197, 198, 201, 210, 210, 259, 277, 279, 304, 332, 338, 1182, 1185, 1201, 1220, 1361, 1371], "q = (0, 0, 1/2)": [34, 34, 40, 40, 58, 58, 70, 70, 88, 88, 96, 96, 109, 109, 116, 116, 146, 146, 149, 149, 160, 160, 173, 173, 191, 191, 197, 197, 210, 210, 279, 279, 289, 289, 335, 335, 1182, 1182, 1205, 1205, 1374, 1374], "q = (1, 0, 1/2)": [34, 34, 62, 62, 67, 67, 82, 82, 88, 88, 104, 104, 116, 116, 125, 125, 136, 136, 141, 141, 150, 150, 159, 159, 193, 193, 200, 200, 210, 210, 276, 276, 284, 284, 335, 335, 1183, 1183, 1216, 1216, 1361, 1361]}, "dispersion_cm-1": {"(ζ, 0, 0)": {"ζ = 0": [0, 0, 0, 45, 50, 52, 69, 71, 95, 97, 102, 104, 105, 108, 116, 121, 132, 136, 145, 146, 159, 162, 173, 174, 191, 192, 194, 201, 206, 212, 259, 279, 280, 294, 332, 338, 1180, 1181, 1182, 1199, 1360, 1389], "ζ = 1/2": [23, 28, 43, 55, 58, 62, 72, 74, 91, 96, 105, 111, 111, 113, 115, 122, 131, 144, 146, 146, 156, 159, 169, 171, 192, 194, 194, 202, 210, 212, 260, 277, 278, 298, 332, 338, 1182, 1183, 1201, 1219, 1357, 1378], "ζ = 1": [27, 32, 40, 64, 72, 76, 80, 82, 86, 96, 105, 111, 115, 117, 118, 120, 130, 137, 142, 143, 150, 152, 160, 168, 192, 195, 195, 203, 210, 211, 261, 276, 276, 301, 332, 338, 1182, 1184, 1203, 1230, 1355, 1367]}, "(0, ζ, 0)": {"ζ = 0": [0, 0, 0, 45, 50, 52, 69, 71, 95, 97, 102, 104, 105, 108, 116, 121, 132, 136, 145, 146, 159, 162, 173, 174, 191, 192, 194, 201, 206, 212, 259, 279, 280, 294, 332, 338, 1180, 1181, 1182, 1199, 1360, 1389], "ζ = 1/2": [33, 35, 38, 65, 66, 67, 77, 80, 93, 96, 103, 103, 107, 113, 118, 122, 125, 128, 143, 147, 156, 157, 160, 167, 193, 194, 198, 201, 209, 211, 259, 278, 278, 303, 332, 339, 1182, 1185, 1198, 1225, 1363, 1369], "ζ = 1": [27, 32, 40, 64, 72, 76, 80, 82, 86, 96, 105, 111, 115, 117, 118, 120, 130, 137, 142, 143, 150, 152, 160, 168, 192, 195, 195, 203, 210, 211, 261, 276, 276, 301, 332, 338, 1182, 1184, 1203, 1230, 1355, 1367]}, "(0, 0, ζ)": {"ζ = 0": [0, 0, 0, 45, 50, 52, 69, 71, 95, 97, 102, 104, 105, 108, 116, 121, 132, 136, 145, 146, 159, 162, 173, 174, 191, 192, 194, 201, 206, 212, 259, 279, 280, 294, 332, 338, 1180, 1181, 1182, 1199, 1360, 1389], "ζ = 1/4*": [17, 24, 40, 45, 46, 53, 68, 70, 89, 97, 98, 102, 107, 108, 116, 119, 131, 145, 146, 151, 159, 162, 173, 173, 191, 192, 195, 199, 207, 212, 270, 279, 279, 296, 333, 337, 1181, 1182, 1190, 1204, 1364, 1385], "ζ = 1/2": [34, 34, 40, 40, 58, 58, 70, 70, 88, 88, 96, 96, 109, 109, 116, 116, 146, 146, 149, 149, 160, 160, 173, 173, 191, 191, 197, 197, 210, 210, 279, 279, 289, 289, 335, 335, 1182, 1182, 1205, 1205, 1374, 1374]}}, "density_of_states": {"bin_width_cm-1": 100, "percent_of_modes": [25, 40, 15, 5, 0, 0, 0, 0, 0, 0, 0, 6, 3, 5]}, "mean_frequency_cm-1": 310, "mean_frequency_by_element_cm-1": {"Ba": 84, "O": 347}, "debye_temperature_of_the_mean_frequency_K": 594, "widest_gap_cm-1": 841, "branch_groups": [{"branches": 24, "range_cm-1": [0, 174], "kinetic_energy_percent": {"O": 76, "Ba": 24}}, {"branches": 6, "range_cm-1": [189, 215], "kinetic_energy_percent": {"O": 98}}, {"branches": 4, "range_cm-1": [259, 311], "kinetic_energy_percent": {"O": 96}}, {"branches": 2, "range_cm-1": [331, 339], "kinetic_energy_percent": {"O": 99}}, {"branches": 4, "range_cm-1": [1180, 1234], "kinetic_energy_percent": {"O": 100}}, {"branches": 2, "range_cm-1": [1355, 1389], "kinetic_energy_percent": {"O": 100}}], "zero_point_energy_meV_per_atom": 57.6, "vibrational_free_energy_meV_per_atom": {"50 K": 57, "100 K": 52, "200 K": 33, "298 K": 3, "600 K": -124, "1000 K": -347}, "vibrational_entropy_J_per_K_mol_atoms": {"50 K": 4.9, "100 K": 12.6, "200 K": 24.4, "298 K": 32.3, "600 K": 47.5, "1000 K": 59.5}, "isochoric_heat_capacity_J_per_K_mol_atoms": {"50 K": 7.8, "100 K": 14.5, "200 K": 19.0, "298 K": 20.5, "600 K": 22.8, "1000 K": 24.0}, "isochoric_specific_heat_at_298_K_J_per_g_K": 0.616, "mean_on_site_force_constant_N_per_m": {"Ba": 84, "O": 274}, "rms_displacement_along_one_axis_at_298_K_Å": null, "rms_displacement_along_one_axis_at_0_K_Å": null, "rms_displacement_by_axis_at_298_K_Å": null}, "ground_state": {"method": "r²SCAN", "program": "dft", "energy_above_hull_meV_per_atom": 76, "magnetic_order": "ferromagnetic", "kind_of_order_is_decided_in_this_method": false}, "notes_on_the_results": {"notes": ["No Born charges could be had, so the LO–TO splitting is left out near Γ, and the top of each band of modes may be too low. So may the highest frequency, and any gap between the bands may be too wide or not be real.", "No mode is imaginary at the wavevectors that were calculated. Between them the interpolation dips to 17i cm⁻¹ in a few modes, which is probably its own error. Calculated directly at q = (1/4, 0, −1/8), where it gave 16i, the lowest mode is 20 cm⁻¹.", "The zone's boundary is listed only where a wave doubles the cell. The softest mode there has 73% of its kinetic energy on Ba and 27% on O. Ba moves furthest.", "The displacements are unsettled and may be far off, and the sums at 50 to 200 K are less sure than the rest, since they rest on the longest waves, which the interpolation makes too soft.", "The forces are those of its calculated ferromagnetic order at 0 K.", "The dispersion's lines are in the reciprocal axes of the conventional cell, and run from Γ up to the wave that doubles the primitive cell. A point with * is interpolated, which is least sure for the lowest branches, and can make a real mode imaginary. Here the interpolation may well make the lowest modes too soft. Without the LO–TO splitting, its longitudinal modes may be too low at ζ = 0, and any interpolated point is less sure.", "The remaining notes are on the crystal's structure and ground state.", "Started from a learned potential's guess instead, DFT relaxes the crystal into another form, with space group Cc and 15.89 Å³ per atom, which is 4 meV per atom lower.", "Another structure of this formula, one from the Materials Project in space group Pbca, lies 5 meV per atom below the crystal."]}, "run_times": {"this_property": ["r²SCAN single point, 425 runs (spin-polarised): from 14 s (14 atoms, 288 k-points) to 8.1 min (112 atoms, 40 k-points) on 16 vCPUs, summing to 14 h.", "PBEsol single point (14 atoms, 48 k-points, spin-polarised): 11 s on 4 vCPUs (AMD EPYC).", "PBEsol single point (14 atoms, 405 k-points, spin-polarised): 17 s on 16 vCPUs (AMD EPYC).", "PBEsol relaxation, 2 runs (14 atoms, spin-polarised): 8 s (180 k-points, 2 steps) and 11 s (75 k-points, 10 steps) on 16 vCPUs (AMD EPYC).", "PBEsol single point with band energies, 4 runs (14 atoms, 405 k-points, spin-polarised): from 13 s (bands at 21 k-points) to 26 s (bands at 299 k-points) on 16 vCPUs (AMD EPYC), summing to 66 s.", "phonopy, phonon spectrum and thermal properties from given force constants, 2 runs (14 atoms): 2 s each on 4 vCPUs (AMD EPYC).", "phonopy, phonon density of states from given force constants (14 atoms): 2 s on 4 vCPUs (AMD EPYC).", "phonopy, phonon dispersion from given force constants (14 atoms): 2 s on 4 vCPUs (AMD EPYC).", "Together these used 222 vCPU-hours."]}}